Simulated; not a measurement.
{"formula": "K2AgIn3Se6", "space_group": "C2/c", "property": "relaxed structure and ground state", "method": {"name": "RPBE", "program": "dft", "in_general": "The crystal is relaxed with density functional theory in a plane-wave PAW code, using RPBE, a GGA functional, with spin. DFT starts from a learned potential's guess (PET-MAD or PET-OMat) where that lies near the starting structure, and from the starting structure too where the guess goes far. A few collinear magnetic orders are tried wherever a moment survives, and the relaxation keeps the starting symmetry unless such an order lowers it. All this is at 0 K, for perfectly ordered crystals, without zero-point energy, spin–orbit coupling, a Hubbard U or long-range dispersion forces."}, "values": {"volume_Å3_per_atom": 33.86, "density_g_per_cm3": 4.1, "formation_energy_eV_per_atom": -0.745, "band_gap_eV": 1.11, "least_direct_gap_eV": 1.11, "magnetic_order": "none"}, "structure": {"cell": {"a": 12.169, "b": 12.131, "c": 22.247, "beta": 98.23}, "sites": [["K", "8f", 0.0656, 0.1753, 0.0826], ["K", "8f", 0.1517, 0.4543, 0.4174], ["Ag", "4e", 0, 0.0645, 0.25], ["Ag", "4e", 0, 0.5672, 0.25], ["In", "8f", 0.0359, 0.1841, 0.8867], ["In", "8f", 0.2145, 0.4345, 0.6146], ["In", "8f", 0.2446, 0.1845, 0.75], ["Se", "8f", 0.049, 0.332, 0.5438], ["Se", "8f", 0.1046, 0.4295, 0.1773], ["Se", "8f", 0.1148, 0.0553, 0.6756], ["Se", "8f", 0.1427, 0.202, 0.323], ["Se", "8f", 0.1574, 0.0365, 0.9564], ["Se", "8f", 0.1541, 0.3135, 0.8247]], "relaxed_in": "RPBE", "starting_structure": "a calculated one from the Materials Project", "before_relaxation": {"space_group": "C2/c", "cell": {"a": 11.748, "b": 11.724, "c": 21.384, "beta": 98.1}, "sites": [["K", "8f", 0.0699, 0.1773, 0.0831], ["K", "8f", 0.1549, 0.4498, 0.4168], ["Ag", "4e", 0, 0.0625, 0.25], ["Ag", "4e", 0, 0.5653, 0.25], ["In", "8f", 0.0351, 0.1862, 0.8886], ["In", "8f", 0.2146, 0.4369, 0.6117], ["In", "8f", 0.2471, 0.186, 0.75], ["Se", "8f", 0.0483, 0.334, 0.5393], ["Se", "8f", 0.1006, 0.4261, 0.1748], ["Se", "8f", 0.1171, 0.0544, 0.6744], ["Se", "8f", 0.1397, 0.201, 0.3254], ["Se", "8f", 0.1564, 0.0385, 0.9609], ["Se", "8f", 0.1556, 0.3175, 0.8257]]}}, "notes_on_the_results": {"notes": ["Relaxed K₂AgIn₃Se₆: space group C2/c, 48 atoms in the primitive cell, 33.86 Å³ per atom, 4.10 g/cm³", "Neighbours: K1 and K2 have 7 Se at 3.48 to 3.75 Å. Ag1 and Ag2 have 4 Se at 2.73 to 2.76 Å [AgSe₄ tetrahedron, angles 106 to 116°]. In1, In2 and In3 have 4 Se at 2.64 to 2.68 Å [InSe₄ tetrahedron, angles 101 to 119°]. Se1 and Se5 have 2 In at 2.67 to 2.68 Å (107° apart) and 3 K at 3.51 to 3.75 Å. Se2, Se3, Se4 and Se6 have 2 In at 2.64 to 2.66 Å, 1 Ag at 2.73 to 2.76 Å and 2 K at 3.48 to 3.75 Å.", "Formation energy: −0.745 eV per atom, from bcc K (space group Im-3m), fcc Ag (space group Fm-3m), tetragonal In (space group I4/mmm) and trigonal Se (space group P3_121).", "Magnetism: no moments survive from a start with parallel spins.", "Band gap (RPBE): 1.11 eV, direct, at Γ."]}, "run_times": {"this_calculation": ["The learned potential PET-MAD, first guess at the structure, which DFT may not use (48 atoms): 10 s on 4 vCPUs (AMD EPYC).", "RPBE single point, 2 runs (48 atoms): 25 s (9 k-points, spin-polarised) and 44 s (24 k-points) on 16 vCPUs (Intel Xeon).", "RPBE relaxation (48 atoms, 9 k-points, 7 steps): 58 s on 16 vCPUs (Intel Xeon).", "RPBE single point with band energies, 2 runs (48 atoms, 9 k-points): 16 s (bands at 5 k-points) and 46 s (bands at 40 k-points) on 16 vCPUs (AMD EPYC).", "Together these used 51 vCPU-minutes."]}}